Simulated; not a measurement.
{"formula": "BeS", "space_group": "F-43m", "property": "point defect", "of": {"defect": "P on S's site"}, "method": {"name": "r²SCAN supercell at one k-point, searched from several starting structures in PBEsol, corrected for its size, and set against HSE06's band edges", "program": "VASP 6.6.1, with our DFT code for the band edges and the permittivity, and pydefect 0.10.1 for the correction", "known_error": "Twenty-four acceptors' levels were 0.26 eV from measured ones on average, and mostly too deep, and localised holes were up to 0.8 eV too deep; formation energies were 0.5 eV off for Schottky and Frenkel pairs, nearly all in halides, and a like calculation of neutral oxygen vacancies was 0.8 eV off."}, "notes": ["Charges from +1 to −1 were calculated, in a supercell of 54 atoms whose images lie 10.3 Å apart. There, at one mean-value k-point, away from Γ, VASP relaxed eight defect structures with PBEsol, and then, with r²SCAN, the best at each charge that the defect held. A relaxation stops, often at its first step in the second functional, once it is predicted to gain under 4 meV more in the first or 8 meV in the second, and that gain is counted. One that runs out of steps may have up to 50 meV left. The size correction (after Kumagai and Oba) uses a static permittivity of 7.1.", "The remaining notes are on the crystal's structure and ground state.", "The gap in r²SCAN is typically 20 to 30% too narrow, by our tests."], "caution": "Some of these results are doubtful; see the notes after them.", "structure": {"cell": {"a": 4.869}, "sites": [["Be", "4a", 0, 0, 0], ["S", "4c", 0.25, 0.25, 0.25]], "relaxed_in": "r²SCAN", "starting_structure": "a measured one from the Crystallography Open Database"}, "values": {"host_band_gap_eV": 4.09, "stable_charges": [1, 0, -1], "transition_levels": [{"charges": "+1/0", "above_valence_band_eV": null, "below_conduction_band_eV": null}, {"charges": "0/-1", "above_valence_band_eV": 1.71, "below_conduction_band_eV": 2.38, "kind": "hole localised at the defect"}], "formation_energy_with_fermi_level_at_valence_band_top_eV": {"+1": 1.08, "0": 1.34, "-1": 3.06}, "formation_energy_with_fermi_level_in_mid_gap_eV": 1.01, "growth_for_these_energies": {"favours_the_defect": "most", "chemical_potentials_from_elements_at_0_K_eV": {"P": -0.49, "S": -2.22}, "in_equilibrium_with": ["solid Be₃P₂ (structure by analogy)", "solid BeP₂ from the Materials Project"]}, "unpaired_electrons": {"+1": 0, "0": 1, "-1": 0}}, "ground_state": {"method": "r²SCAN", "program": "our DFT code", "energy_above_hull_meV_per_atom": 0, "magnetic_order": "none"}, "notes_on_the_results": {"notes": ["Aligned by the mean electrostatic potential, HSE06's valence-band top lies 0.45 eV below r²SCAN's, and its conduction-band bottom 0.04 eV above r²SCAN's, whose gap is 3.60 eV with the supercell's settings. Unless it is said below, a deep level stays put while those edges move, so its depth changes by that edge's shift.", "The level (+1/0) isn't settled, since if the localised hole comes out too deep, it comes out too near the valence band. The crossing (+1/−1) doesn't depend on that, and lies 0.99 eV above the valence-band top. At the level (0/−1) the hole is localised on a single P (one with 4 Be neighbours). Its energy is taken from the orbital that it empties, in the distorted cell with that orbital filled, since r²SCAN would spread it out, and moves with the valence-band top from r²SCAN to HSE06. In our tests holes that spread this far over their neighbours came out 0.2 to 0.3 eV too deep in a cell of the usual size.", "At a charge of −1, it has 4 Be at 2.08 Å, where S had 4 Be at 2.11 Å. At a charge of +1, it has 3 Be at 2.11 Å, where S had 4 Be at 2.11 Å, and lies 0.3 Å off the site. At a charge of 0 the defect has the localised hole. 42% of its orbital is on one P, with 20% in all on two Be and 19% in all on two S nearby. The P's 4 bonds to Be, of 2.08 Å, lengthen by between 0.02 and 0.16 Å.", "The following capture's numbers are only for information, and aren't settled, since the carrier is loosely trapped, and in GaN such a one's emission came out 0.8 eV too low. At a charge of 0 the defect can capture an electron from the conduction-band bottom, which frees 2.38 eV. The atoms then move, by 1.1 amu^½ Å in mass-weighted distance, and give 0.54 eV to phonons, so the emission peaks at 1.84 eV. Of that relaxation, 0.14 eV is the correction for the cell's size, mostly for the ions' polarisation beyond it. The motion and its forces are only those within the cell. By the forces that set off that motion, the phonons' mean energy is 69 meV, and so the Huang–Rhys factor is 7.8. That makes the band 0.45 eV wide at half its height in the cold, and 0.49 eV at 300 K. The two states' parabolas cross 1.6 eV up, which is the classical barrier to capture without light. Any error in HSE06's gap passes into these energies.", "These numbers aren't settled, and are only for information. Counted from the valence-band top, the runs put the level (+1/0) at 0.27 eV.", "With the Fermi level less than 1.03 eV below the conduction-band bottom its energy is below zero, so it would form until it had pushed the Fermi level back.", "Only the nearest neighbours are listed, so longer bonds may be left out. HSE06 often makes so wide a gap too narrow, by a few tenths of an eV or, in the widest, by over 2 eV, so levels may lie further from one edge or both than is given, and one just inside the true gap may be missed. The edges' error also passes into the formation energies of charged states, and of those with a shallow or localised carrier."]}, "run_times": {"this_property": ["Our DFT code, r²SCAN single point (2 atoms, 7×7×7 k-mesh): 1 s on 4 vCPUs (Intel Xeon).", "Our DFT code, HSE06 single point with band energies (2 atoms, 6×6×6 k-mesh, bands at 2 k-points): 3 s on 16 vCPUs (AMD EPYC).", "Our DFT code, r²SCAN single point with band energies (2 atoms, 9×9×9 k-mesh, bands at 4 k-points): 2 s on 4 vCPUs (AMD EPYC).", "Our DFT code, r²SCAN DFPT Γ-point phonons, permittivity and Born charges with their ground state (2 atoms, 7×7×7 k-mesh, 8×8×8 k-mesh for the field's response in a reduced basis): 19 s on 4 vCPUs (AMD EPYC).", "pydefect, finite-size charge corrections, 12 runs: 2 to 4 s each on 4 vCPUs (AMD EPYC), summing to 33 s.", "Its runs, timed or not, include those on the perfect crystal, and any on an element, but not those behind its hull of competing phases."]}}